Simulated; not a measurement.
{"formula": "CaMg15In4", "space_group": "P4/mmm", "property": "electric field gradients and quadrupole couplings", "method": {"name": "r²SCAN", "program": "dft", "known_error": "In our tests on 74 crystals, 83 quadrupole couplings of various elements lay typically 10% from the measured ones, and within 25% four times in five, though small ones can be far off."}, "notes": ["Spin–orbit coupling is left out, which can move the gradients at and beside In. In our tests it moved some heavy elements' by next to nothing, and Bi's in Bi₂Se₃ by over half."], "caution": "Some of these results are doubtful; see the notes after them.", "values": {"sites": null}, "structure": {"cell": {"a": 4.553, "c": 22.287}, "sites": [["Ca", "1a", 0, 0, 0], ["Mg", "1c", 0.5, 0.5, 0], ["Mg", "2e", 0, 0.5, 0.5], ["Mg", "2h", 0.5, 0.5, 0.2093], ["Mg", "2h", 0.5, 0.5, 0.4024], ["Mg", "4i", 0, 0.5, 0.1112], ["Mg", "4i", 0, 0.5, 0.3049], ["In", "2g", 0, 0, 0.2055], ["In", "2g", 0, 0, 0.4022]], "relaxed_in": "r²SCAN", "starting_structure": "a calculated one from the Alexandria database"}, "ground_state": {"method": "r²SCAN", "program": "dft", "energy_above_hull_meV_per_atom": 47, "magnetic_order": "none"}, "notes_on_the_results": {"notes": ["The gradients are for atoms at rest. Vzz is the tensor's principal value of largest size, in 10²¹ V/m², and η its asymmetry. C_Q is the size of eQVzz/h, for ¹¹⁵In, which has spin 9/2 and Q = +772 mb (Stone, IAEA, INDC(NDS)-0833, 2021). A site's number counts its element's sites in the structure's order. None is given as a value, since a gradient at In didn't settle.", "At In1, Vzz = +2.52 along c and η = 0, so ¹¹⁵In has C_Q = 47.1 MHz and its highest NQR line at 7.85 MHz. A coarser mesh of k-points changes it by 14%.", "The gradient at In2 didn't settle, since its Vzz of about +0.26 changes by 0.68 on a coarser mesh of k-points.", "By Löwdin's projections, In1's p orbital along the axis of Vzz holds 1.19 electrons, and the two across it 1.24 each on average. These counts move charge from anions to cations, so they compare only between sites with like neighbours, and to about 0.03 electron. In our tests an imbalance of under 0.2 electron followed the gradient poorly.", "Vzz at other sites: Ca +1.08, Mg1 −0.07, Mg2 −0.15, Mg3 −0.17, Mg4 −0.15, Mg5 +0.14, Mg6 −0.24. Vzz at Mg2 and Mg4 is unsure, since it changes much with the k-points.", "At another element's site that isn't called unsure, a coarser mesh of k-points may change the gradient by up to a quarter, or by 0.04 × 10²¹ V/m² where it is small."]}, "run_times": {"this_property": ["r²SCAN single point with electric field gradients, 2 runs (20 atoms): 19 s (256 k-points) and 23 s (392 k-points) on 16 vCPUs (Intel Xeon).", "r²SCAN single point (20 atoms, 484 k-points): 42 s on 16 vCPUs (Intel Xeon).", "Together these used 22 vCPU-minutes."]}}